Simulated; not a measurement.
{"material": "amorphous SiO₂/largely crystalline HfO₂ with an oxide layer of 50% Bi and 50% Sc, at 3.6×10¹⁴ cations/cm²", "family": "thinner and thicker dipole layers between amorphous silica and largely crystalline hafnia", "design": {"dopant": "Sc", "codopant": "Bi", "share": 50, "cations": 4}, "added_cations_1e14_per_cm2": {"Bi": 1.81, "Sc": 1.81}, "method": "Learned potentials made this structure. NEP89 quenched the two films, and PET-MAD relaxed them, and then, with every mass set to 25 u, melted the middle of the stack at 5000 K, held it at 3200 K for 4.5 ps, cooled it to 1400 K in 9 ps and then to 100 K, and relaxed it. r²SCAN at 500 eV (PAW, Γ point, dipole correction) then relaxed it for up to 12 steps, towards 0.12 eV/Å. Atoms tagged 0 stayed where the potentials put them, and those tagged 2 moved as one body. The undoped stacks' and crystalline oxides' values were calculated beforehand in the DFT code, with the same PAW files. A threshold shift is the vacuum step of a blank, which is the same stack with a layer of HfO₂, less this stack's. The blank's layer has as many cations as this one. What HSE06 adds to the blank is taken from a blank with eight. No cell was tested for whether bonds still join the silica to the hafnia.", "check_against_measurements": "At this dose the method failed its check. With La, Al and Y, mean shifts from the blank were 0.165 V off, where predicting no shift gives 0.166, though the three came out in the measured order. From the stack with no layer, which wasn't the check's zero, they were 0.05 V off. The measured values were interpolated or scaled from other doses, and the other elements and quantities are unchecked at this one. No measured shift was compared for Bi. Measured with Sc alone, in other stacks: −0.05 V for a whole film of its oxide, with fixed charge taken out (Adachi et al., ECS Transactions 11(4), 157, 2007).", "limits": "There is no silicon channel, gate metal or fixed charge, and the layer was put at the interface by hand. The potentials have no explicit long-range electrostatics. PET-MAD's energies favour large dipoles more than r²SCAN's do, so it probably exaggerates differences between layers. The slab's free faces can set its gap. The melt's height is fixed by an assumed volume for each oxide, which the added thickness mostly repeats.", "note": "This is one small glass. Its step scatters from glass to glass by 0.6 to 1.2 V, depending on the layer, so only the mean of many is a prediction. A state's shares are as the DFT code divides it among the atoms, and another division would give other shares.", "zero_of_the_shifts": "The blank only adds HfO₂ to HfO₂, which should shift nothing, yet its vacuum step lies 0.21 ± 0.05 V from that of the stack with no layer, for an unknown cause. So the zero of these shifts is unsure by about that much, and those from the blank were mostly more negative than the measured ones.", "threshold_shift_of_all_cells_V": {"mean": -0.332, "standard_error": 0.062, "cells": 126, "mean_from_the_stack_with_no_layer": -0.119}, "r2SCAN": {"vacuum_step_hafnia_less_silica_eV": -0.666, "slab_gap_eV": 4.21, "highest_filled_state_shares": {"Si": 0.0, "O": 0.96, "Hf": 0.04, "Bi": 0.0, "Sc": 0.0}, "lowest_empty_state_shares": {"Si": 0.04, "O": 0.42, "Hf": 0.17, "Bi": 0.22, "Sc": 0.15}, "threshold_shift_V": -0.69, "largest_force_left_eV_per_angstrom": 0.108, "dopants": {"Bi": {"effective_coordination_number": 3.1, "oxygen_bond_angstrom": 2.107, "share_of_its_oxygens_on_Si": 1.0, "share_of_its_oxygens_on_Hf": 0.17}, "Sc": {"effective_coordination_number": 4.71, "oxygen_bond_angstrom": 2.061, "share_of_its_oxygens_on_Si": 0.64, "share_of_its_oxygens_on_Hf": 0.82}}, "Si_O_Si_bridges": 37, "oxygens_on_one_Si": 23, "O_O_bonds": 0}, "structure_from_the_learned_potentials": {"cell_angstrom": [10.5, 10.5, 28.0], "elements": "Si Si O O O O Si Si O Si Si Si O O Si O O O O O Si Si Si O Si Si O O Si Si O Si O O O O O Si Si O O O O O O O O O O O Si O Si O O O Si O O O Si O O O O O O O O Si Si O O O O O O O O Hf Hf O Hf Hf O O Hf O O Hf Hf O O O Hf O O O O O O O Hf O O Hf Hf Hf Hf O O Hf Hf O O O Hf Hf O O O O O O Hf O O Hf Hf O O O O Hf O O Hf O O O Hf O Hf O O O O O Bi O Bi Sc O Sc", "tags": "0101000101110111110101010110000011101111000110111011010110100001100110101222221122222221122112121212111111122221122122211121221212122111112211111111111111", "positions_angstrom": [[0.085, 1.847, 6.481], [1.018, 8.143, 9.56], [5.733, 1.923, 9.144], [5.454, 9.489, 11.9], [9.48, 2.924, 5.85], [9.494, 8.159, 6.421], [8.336, 3.964, 6.477], [1.777, 8.323, 12.566], [6.788, 7.422, 6.192], [2.944, 3.919, 11.415], [6.936, 1.152, 9.927], [8.758, 9.382, 13.804], [6.843, 3.628, 5.902], [7.456, 8.061, 10.8], [6.072, 8.908, 10.547], [1.378, 4.224, 11.172], [4.939, 7.984, 9.76], [0.765, 7.146, 13.12], [8.656, 5.58, 6.373], [3.242, 7.65, 12.867], [0.212, 9.227, 6.772], [10.423, 3.82, 11.715], [4.4, 2.756, 8.749], [7.951, 2.603, 14.091], [8.275, 7.118, 6.853], [8.549, 7.128, 10.003], [1.571, 8.671, 10.982], [4.267, 8.167, 5.41], [3.259, 9.254, 6.16], [3.869, 7.798, 8.528], [1.657, 8.867, 6.049], [5.261, 3.991, 6.163], [10.273, 0.877, 17.22], [10.172, 7.32, 10.016], [9.472, 5.838, 14.956], [4.216, 2.88, 5.538], [9.744, 5.063, 12.669], [9.392, 2.268, 17.555], [9.826, 6.554, 13.514], [3.643, 3.299, 10.076], [1.594, 2.156, 5.932], [10.28, 0.24, 6.285], [2.362, 7.375, 8.956], [6.551, 10.121, 9.611], [1.674, 9.707, 13.314], [8.092, 7.309, 8.473], [8.371, 1.452, 9.275], [5.608, 6.565, 12.631], [0.402, 2.751, 18.352], [3.715, 9.208, 7.731], [6.826, 2.408, 12.839], [0.562, 5.774, 18.364], [5.203, 6.975, 6.089], [10.372, 2.657, 12.851], [8.313, 3.641, 8.057], [5.427, 7.748, 16.789], [3.178, 0.875, 15.472], [0.012, 2.103, 8.083], [8.226, 5.678, 10.605], [4.516, 6.73, 7.529], [3.172, 1.799, 6.209], [5.078, 5.465, 5.464], [3.427, 1.845, 7.82], [3.151, 3.149, 12.785], [9.667, 3.431, 10.354], [3.462, 0.288, 5.653], [4.916, 3.97, 7.776], [7.944, 1.387, 16.864], [7.077, 1.536, 11.494], [9.313, 2.744, 8.951], [4.041, 6.23, 12.955], [0.502, 9.185, 8.391], [3.965, 10.008, 15.091], [4.389, 4.214, 20.777], [1.913, 2.459, 22.535], [4.722, 5.964, 22.589], [9.972, 2.456, 22.59], [1.913, 5.961, 22.536], [5.818, 2.427, 18.81], [1.494, 0.854, 18.518], [3.279, 9.461, 21.062], [7.162, 9.462, 22.534], [5.867, 7.71, 22.164], [0.615, 4.206, 22.164], [4.389, 0.712, 20.778], [1.862, 7.711, 20.576], [0.614, 7.707, 22.163], [7.282, 9.792, 14.309], [3.033, 9.403, 18.956], [0.618, 0.707, 22.165], [8.53, 9.46, 21.062], [2.979, 4.46, 16.765], [6.382, 3.843, 16.472], [9.642, 0.708, 20.777], [6.286, 2.031, 15.665], [7.112, 7.707, 20.576], [9.295, 3.612, 16.564], [1.913, 9.459, 22.535], [5.596, 0.468, 16.842], [7.163, 5.962, 22.536], [6.508, 3.913, 12.353], [5.663, 5.81, 18.405], [6.777, 4.077, 18.442], [4.111, 2.222, 15.644], [5.702, 1.729, 13.755], [1.565, 7.7, 18.44], [2.877, 3.627, 14.734], [3.278, 5.963, 21.062], [5.864, 0.71, 22.164], [4.721, 9.46, 22.589], [7.16, 2.459, 22.534], [4.27, 9.408, 17.316], [9.613, 3.815, 14.559], [9.972, 5.958, 22.587], [1.862, 4.21, 20.579], [8.193, 7.785, 16.922], [8.528, 2.457, 21.063], [8.529, 5.958, 21.062], [4.719, 2.463, 22.59], [5.724, 9.372, 18.765], [2.842, 2.423, 18.976], [3.067, 5.994, 18.893], [9.639, 4.206, 20.778], [8.425, 2.541, 18.906], [3.279, 2.462, 21.062], [7.112, 0.709, 20.578], [0.202, 7.748, 16.895], [5.864, 4.211, 22.165], [9.565, 9.38, 17.134], [7.109, 4.212, 20.579], [8.205, 5.872, 18.766], [1.862, 0.712, 20.577], [9.64, 7.709, 20.775], [6.851, 7.644, 18.377], [2.939, 7.723, 16.95], [8.27, 9.581, 18.802], [6.776, 0.689, 18.507], [9.769, 9.783, 15.062], [4.39, 7.712, 20.775], [9.972, 9.458, 22.589], [1.851, 4.175, 18.477], [0.521, 9.482, 18.635], [4.126, 6.103, 17.117], [2.677, 0.395, 16.956], [8.761, 7.759, 13.397], [3.612, 5.392, 11.615], [3.804, 5.494, 14.386], [1.932, 1.545, 14.706], [5.485, 8.823, 13.872], [9.387, 10.264, 12.626], [6.184, 5.323, 10.91], [9.492, 6.137, 17.118], [1.006, 4.055, 14.882], [0.381, 0.587, 13.621]]}, "structure_after_r2SCAN": {"cell_angstrom": [10.5, 10.5, 28.0], "elements": "Si Si O O O O Si Si O Si Si Si O O Si O O O O O Si Si Si O Si Si O O Si Si O Si O O O O O Si Si O O O O O O O O O O O Si O Si O O O Si O O O Si O O O O O O O O Si Si O O O O O O O O Hf Hf O Hf Hf O O Hf O O Hf Hf O O O Hf O O O O O O O Hf O O Hf Hf Hf Hf O O Hf Hf O O O Hf Hf O O O O O O Hf O O Hf Hf O O O O Hf O O Hf O O O Hf O Hf O O O O O Bi O Bi Sc O Sc", "tags": "0101000101110111110101010110000011101111000110111011010110100001100110101222221122222221122112121212111111122221122122211121221212122111112211111111111111", "positions_angstrom": [[0.085, 1.847, 6.481], [1.043, 8.168, 9.566], [5.733, 1.923, 9.144], [5.442, 9.454, 11.859], [9.48, 2.924, 5.85], [9.494, 8.159, 6.421], [8.336, 3.964, 6.477], [1.901, 8.293, 12.529], [6.788, 7.422, 6.192], [2.94, 3.936, 11.336], [6.942, 1.12, 9.878], [8.877, 9.356, 13.614], [6.843, 3.628, 5.902], [7.505, 8.143, 10.786], [6.077, 8.901, 10.504], [1.389, 4.229, 11.022], [4.957, 7.957, 9.739], [0.877, 7.109, 13.038], [8.656, 5.58, 6.373], [3.364, 7.608, 12.806], [0.212, 9.227, 6.772], [10.477, 3.808, 11.641], [4.4, 2.756, 8.749], [8.124, 2.436, 14.052], [8.275, 7.118, 6.853], [8.575, 7.193, 10.0], [1.645, 8.703, 10.966], [4.267, 8.167, 5.41], [3.259, 9.254, 6.16], [3.869, 7.798, 8.528], [1.657, 8.867, 6.049], [5.261, 3.991, 6.163], [10.459, 0.791, 17.029], [10.197, 7.364, 10.029], [9.621, 5.803, 14.847], [4.216, 2.88, 5.538], [9.854, 5.046, 12.587], [9.596, 2.194, 17.362], [9.93, 6.531, 13.414], [3.642, 3.272, 10.047], [1.594, 2.156, 5.932], [10.28, 0.24, 6.285], [2.362, 7.375, 8.956], [6.512, 10.109, 9.537], [1.812, 9.645, 13.33], [8.092, 7.309, 8.473], [8.376, 1.434, 9.227], [5.702, 6.436, 12.492], [0.65, 2.69, 18.069], [3.715, 9.208, 7.731], [7.021, 2.367, 12.776], [0.848, 5.686, 18.199], [5.203, 6.975, 6.089], [10.477, 2.641, 12.761], [8.313, 3.641, 8.057], [5.72, 7.626, 16.602], [3.349, 0.742, 15.297], [0.012, 2.103, 8.083], [8.274, 5.745, 10.603], [4.516, 6.73, 7.529], [3.172, 1.799, 6.209], [5.078, 5.465, 5.464], [3.427, 1.845, 7.82], [3.129, 3.146, 12.688], [9.628, 3.439, 10.34], [3.462, 0.288, 5.653], [4.916, 3.97, 7.776], [8.126, 1.385, 16.678], [7.124, 1.439, 11.453], [9.313, 2.744, 8.951], [4.126, 6.17, 12.836], [0.502, 9.185, 8.391], [4.212, 9.931, 14.88], [4.663, 4.09, 20.574], [2.187, 2.334, 22.332], [4.996, 5.84, 22.386], [10.246, 2.332, 22.387], [2.187, 5.837, 22.333], [6.112, 2.36, 18.575], [1.705, 0.775, 18.318], [3.553, 9.336, 20.859], [7.436, 9.338, 22.331], [6.141, 7.586, 21.961], [0.889, 4.082, 21.962], [4.663, 0.588, 20.575], [2.135, 7.587, 20.374], [0.888, 7.583, 21.961], [7.398, 9.844, 14.026], [3.316, 9.239, 18.756], [0.892, 0.583, 21.962], [8.804, 9.335, 20.859], [3.218, 4.366, 16.593], [6.412, 3.88, 16.294], [9.916, 0.584, 20.574], [6.391, 2.025, 15.564], [7.386, 7.583, 20.374], [9.346, 3.624, 16.49], [2.187, 9.335, 22.332], [5.804, 0.374, 16.676], [7.437, 5.838, 22.334], [6.994, 3.907, 12.285], [5.965, 5.721, 18.276], [7.103, 4.003, 18.223], [4.224, 2.11, 15.561], [5.767, 1.896, 13.647], [1.869, 7.597, 18.229], [2.981, 3.52, 14.665], [3.552, 5.839, 20.86], [6.138, 0.586, 21.962], [4.995, 9.336, 22.386], [7.433, 2.335, 22.331], [4.53, 9.274, 17.131], [9.712, 3.78, 14.459], [10.246, 5.833, 22.384], [2.136, 4.086, 20.376], [8.472, 7.676, 16.761], [8.802, 2.333, 20.86], [8.803, 5.834, 20.859], [4.993, 2.339, 22.387], [5.987, 9.259, 18.574], [3.077, 2.294, 18.758], [3.364, 5.866, 18.696], [9.913, 4.082, 20.575], [8.705, 2.393, 18.753], [3.553, 2.338, 20.859], [7.385, 0.585, 20.375], [0.492, 7.651, 16.694], [6.138, 4.087, 21.963], [9.831, 9.26, 16.963], [7.383, 4.087, 20.376], [8.492, 5.763, 18.599], [2.136, 0.588, 20.374], [9.914, 7.585, 20.572], [7.116, 7.544, 18.203], [3.242, 7.564, 16.739], [8.533, 9.486, 18.601], [7.025, 0.592, 18.318], [9.862, 9.729, 14.894], [4.664, 7.588, 20.573], [10.246, 9.333, 22.386], [2.115, 4.079, 18.295], [0.796, 9.383, 18.44], [4.459, 5.949, 16.934], [2.846, 0.196, 16.753], [8.848, 7.716, 13.275], [3.628, 5.394, 11.491], [3.912, 5.39, 14.239], [2.109, 1.447, 14.552], [5.674, 8.702, 13.774], [9.588, 10.188, 12.446], [6.308, 5.172, 10.842], [9.777, 6.037, 16.98], [1.081, 3.858, 14.915], [0.511, 0.537, 13.52]]}, "run_times": ["melt and quench of 2 cells with the learned potential PET-MAD, 64 runs (154 atoms): 2,175 to 4,203 s each on 4 vCPUs (AMD EPYC, Intel Xeon).", "r²SCAN relaxation, 128 runs (154 atoms): 75 to 1,168 s each on 16 vCPUs (AMD EPYC, Intel Xeon).", "HSE06 single point, 4 runs (154 atoms): 345 to 671 s each on 16 vCPUs (AMD EPYC, Intel Xeon)."]}